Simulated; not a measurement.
{"formula": "Cr5FeIr6", "space_group": "Immm", "property": "orbital make-up of the electronic states", "method": {"name": "r²SCAN, with Löwdin's projections of the states", "program": "our DFT code", "known_error": "In our tests on 61 crystals, our DFT code and VASP agreed within 0.05 eV on a centre and 1 point on a share nine times in ten, but another choice of orbitals often changes a share by 10 to 60% of itself, and typically moves a centre by 0.1 eV, or by 0.3 for an early metal's d and 0.7 for a metal's p."}, "notes": ["Our DFT code projects the states on free atoms' orbitals, made orthogonal by Löwdin's method, and our own script averages over energy, so counts and shares are approximate.", "A shell's centre is the mean energy of the middle 80% of its filled states, over all its element's atoms, and its marks are the means around their 10% and 90% points. Its count includes its share of the bonds, so a formally empty shell has one too.", "Energies are from the Fermi level, and states are counted down to −12 eV, or −17 for Cr 3d. A shell may have gaps between its marks, so its centre is a mean and needn't be a level. Weight in a distant band can pull a mark far out, and the centre too.", "Densities of states are of both spins, and are converged to about 5%, except beside narrow peaks and in dips. Those at the Fermi level are averaged over about 0.1 eV, so beside a steep edge they take in its tail.", "The rest of the states lies in shells that aren't named, such as most elements' outer s, or in no orbital, as between the atoms. Most metals' empty p shells aren't projected on, so their neighbours' counts and shares take in part of that weight.", "These states are calculated without spin–orbit coupling, which would split Ir 5d.", "The remaining notes are on the crystal's structure and ground state.", "r²SCAN can give a metal moments that are too large, or that the real one lacks, and can choose the wrong order.", "r²SCAN's large moments on Cr made several metals' volumes over 5% too large in our tests."], "structure": {"cell": {"a": 3.83, "b": 7.341, "c": 11.519}, "sites": [["Cr", "2a", 0, 0, 0], ["Cr", "4i", 0, 0, 0.3295], ["Cr", "4j", 0.5, 0, 0.1637], ["Fe", "2d", 0.5, 0, 0.5], ["Ir", "4h", 0, 0.2441, 0.5], ["Ir", "8l", 0, 0.2532, 0.1656]], "relaxed_in": "r²SCAN", "starting_structure": "a calculated one from the Alexandria database"}, "values": {"filled_shells": {"Cr 3d": {"electrons_per_atom": 5.0, "centre_eV": -2.06, "lower_mark_eV": -4.9, "upper_mark_eV": -0.4}, "Fe 3d": {"electrons_per_atom": 6.5, "centre_eV": -3.41, "lower_mark_eV": -5.4, "upper_mark_eV": -0.9}, "Ir 5d": {"electrons_per_atom": 7.9, "centre_eV": -3.27, "lower_mark_eV": -5.5, "upper_mark_eV": -0.8}}, "states_at_the_fermi_level_per_eV_per_atom": 0.92, "mean_states_per_eV_per_atom_in_ranges_from_the_fermi_level": {"−1.5 to 0 eV": 1.3, "−0.3 to 0 eV": 1.2, "0 to 0.3 eV": 0.67, "0 to 1.5 eV": 0.62}, "shares_at_the_fermi_level_percent": {"Cr 3d": 41, "Ir 5d": 39, "Fe 3d": 5, "the rest": 15}, "states_at_the_fermi_level_per_eV_per_atom_of_its_element": {"Cr 3d": 0.91, "Fe 3d": 0.55, "Ir 5d": 0.72}}, "ground_state": {"method": "r²SCAN", "program": "our DFT code", "energy_above_hull_meV_per_atom": 0, "magnetic_order": "antiferromagnetic"}, "notes_on_the_results": {"notes": ["Within 1.5 eV of the Fermi level the density of states, per eV and atom and averaged over about 0.1 eV, is highest (1.68) at −0.75 eV. Within 1.5 eV of the Fermi level it is lowest (0.37) at +0.65 eV."]}, "run_times": {"this_property": ["Our DFT code, r²SCAN single point with density of states (24 atoms, 135 k-points, 918-point k-mesh for the density of states, spin-polarised): 2.1 min on 16 vCPUs (AMD EPYC)."]}}